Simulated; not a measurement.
{"formula": "ScTiIrCu", "space_group": "F-43m", "property": "plasma frequency and Fermi velocity", "method": {"name": "r²SCAN", "program": "The DFT code and BoltzTraP2 26.3.1", "known_error": "In our tests on 28 metals, its plasma frequencies missed the measured ones by 13% in the median and were mostly too high, most of all in the magnets Fe and FeSn, at 1.7 and 2.6 times the measured."}, "notes": ["BoltzTraP2 interpolated the bands from 286 irreducible k-points. The sums over the Fermi surface are at 300 K, without spin–orbit coupling. The plasma frequency is Drude's, unscreened. All electrons are taken to have one mean free path λ, which isn't calculated. Correlations that make electrons heavier are left out."], "structure": {"cell": {"a": 6.3}, "sites": [["Sc", "4a", 0, 0, 0], ["Ti", "4b", 0.5, 0.5, 0.5], ["Ir", "4c", 0.25, 0.25, 0.25], ["Cu", "4d", 0.75, 0.75, 0.75]], "relaxed_in": "r²SCAN", "starting_structure": "a calculated one from the Alexandria database"}, "values": {"plasma_frequency_eV": 3.57, "rms_fermi_velocity_1e5_m_per_s": 2.94, "resistivity_times_mean_free_path_1e-16_ohm_m2": 11.6}, "ground_state": {"method": "r²SCAN", "program": "dft", "energy_above_hull_meV_per_atom": 67, "magnetic_order": "none"}, "notes_on_the_results": {"notes": ["On their own k-mesh, these sums have 0.89 states per eV and atom at the Fermi level."]}, "run_times": {"this_property": ["r²SCAN single point with band energies, 5 runs (4 atoms, 9×9×9 k-mesh): from 5 s (bands at 56 k-points) to 18 s (bands at 320 k-points) on 4 vCPUs (AMD EPYC), summing to 58 s.", "BoltzTraP2, band interpolation and Boltzmann transport, 3 runs (4 atoms, 4 bands): from 4 s (56 irreducible k-points) to 5 s (286 irreducible k-points) on 4 vCPUs (Intel Xeon), summing to 13 s.", "Together these used 4.7 vCPU-minutes."]}}